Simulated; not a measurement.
{"formula": "La2Mg4RuIr", "space_group": "Amm2", "property": "optical response and colour of a metal", "method": {"name": "r²SCAN", "program": "dft", "known_error": "In our tests on 21 metals, its reflectance near 633 nm missed the measured one by 4 percentage points in the median, but by 19 to 28 in copper, TiN and AuAl₂, and in an earlier test by 38 in VN."}, "notes": ["The spectrum is that of independent particles, without local fields or spin–orbit coupling. The free electrons' damping isn't calculated, but taken as 0.1 eV. The transitions between bands are smeared by 0.1 eV, and their lifetimes, which would smooth peaks and dips, are left out.", "A reflectance is a flat surface's at normal incidence, and the colour is that of its mirror reflection in daylight. They and ε are means over polarisations. The film is free-standing and has that mean ε, and the sunlight is AM1.5G. The sphere is far smaller than the wavelength, and a value for a range is a mean over photon energy.", "r²SCAN misplaces the f levels of La, so the transitions from or to them are unreliable.", "The lowest plasmon is taken as the first energy at which ε₁ rises through zero with an ε₂ under 2, or under 5 if that zero is sharp. The strongest peak of energy loss can lie far higher. Over 8 eV ε₁ often grazes zero, so the plasmon can be many eV wide, and another zero could have counted. Its energy hasn't been tested against measurement."], "caution": "The crystal's structure or ground state is in some doubt; see the notes after the results.", "structure": {"cell": {"a": 8.131, "b": 4.445, "c": 10.23}, "sites": [["La", "2a", 0, 0, 0], ["La", "2b", 0.5, 0, 0.1014], ["Mg", "4c", 0.1968, 0, 0.7064], ["Mg", "4c", 0.3061, 0, 0.3834], ["Ru", "2a", 0, 0, 0.2348], ["Ir", "2b", 0.5, 0, 0.8302]], "relaxed_in": "r²SCAN", "starting_structure": "a calculated one from the Open Quantum Materials Database"}, "values": {"unscreened_plasma_energy_of_free_electrons_eV": 2.85, "least_unscreened_plasma_energy_over_polarisations_eV": 2.18, "polarisation_of_plasmon_and_onset": "along b", "lowest_plasmon_eV": 11.69, "interband_onset_eV": null, "reflectance_percent": {"450 nm": 53, "550 nm": 51, "633 nm": 54, "650 nm": 54}, "permittivity_at_633_nm": {"ε1": -0.22, "ε2": 17}, "interband_ε2": {"0.5 eV": 73, "0.75 eV": 37, "1 eV": 26, "1.25 eV": 23, "1.5 eV": 21, "2 eV": 17, "3 eV": 13, "5 eV": 5.1}, "plasmonic_quality_−ε1/ε2_at_633_nm": 0.01, "colour_CIELAB": {"L*": 77, "a*": 2, "b*": -1, "C*": 2}, "sunlight_absorbed_by_an_opaque_piece_percent": 43, "daylight_through_a_10_nm_film_percent": 27, "width_of_hyperbolic_range_eV": 0.0, "absorption_of_a_small_sphere_in_water_um2_per_um3": {"400 to 700 nm": 18, "700 to 1350 nm": 6.1}, "mean_interband_ε2_from_800_to_2500_nm": 32}, "ground_state": {"method": "r²SCAN", "program": "dft", "energy_above_hull_meV_per_atom": 23, "magnetic_order": "none"}, "notes_on_the_results": {"notes": ["The free electrons' plasma energy is 2.85 eV (2.8 along a, 3.5 along b and 2.2 along c). The plasmon is given for light polarised along b, where the crystal conducts best. With the transitions between bands, the lowest plasmon lies at 11.69 eV, where that polarisation's ε₁ rises through zero and ε₂, with the free electrons' part, is 0.84.", "For light polarised along b, the ε₂ of the transitions between bands is already over 1 at 0.3 eV, the lowest energy that is looked at, so no onset is given. A clear window, in which it stays under 1 just above the plasmon, is looked for only where the plasmon lies under 5 eV.", "At 633 nm, by axis, ε is −3.8 + 11i along a, −5.2 + 18i along b and 8.3 + 23i along c. Depending on the polarisation, it reflects 52% along a, 58% along b and 51% along c, a contrast of 7 points.", "The absorption of a small sphere of it in water has no strong, clear peak between 0.5 and 5 eV, but rises to 104 μm² per μm³ by 5 eV. The sphere's plasmon needs ε₁ near −3.5 and a small ε₂.", "From 0.87 eV to 2.51 eV, ε₁ is negative for one polarisation and positive for another, and that is the widest of several such stretches. But to count as hyperbolic it has to be larger in size than ε₂ in both, and no such range is 0.05 eV wide. Within that stretch it comes nearest at 1.69 eV, where ε is −6.4 + 14i along a, −4.8 + 19i along b and 9.4 + 20i along c.", "The remaining notes are on the crystal's structure and ground state.", "The crystal's relaxation moved far from the starting structure."]}, "run_times": {"this_property": ["r²SCAN single point with independent-particle optics (8 atoms, 400 k-points, 200-point k-mesh for the optics, 136 bands, k·p interpolation between the k-points): 89 s on 4 vCPUs (AMD EPYC)."]}}